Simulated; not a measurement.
{"formula": "Cu2InAlS4", "space_group": "I-42m", "property": "point defect", "of": {"defect": "Mg on Al's site"}, "method": {"name": "HSE06 supercell at one k-point, with the atoms held where r²SCAN left them after a search in PBEsol, and corrected for its size", "program": "VASP 6.6.1, with our DFT code for the band gap and the permittivities, and pydefect 0.10.1 for the correction", "known_error": "Only two deep acceptors' levels were checked, which were 0.06 and 0.13 eV deeper than measured."}, "notes": ["Charges from +1 to −1 were calculated, in a supercell of 48 atoms whose images lie 10.1 Å apart. There, at one mean-value k-point, away from Γ, VASP relaxed six defect structures with PBEsol, and then, with r²SCAN, the best at each charge that the defect held. A relaxation stops, often at its first step in the second functional, once it is predicted to gain under 4 meV more in the first or 8 meV in the second, and that gain is counted. One that runs out of steps may have up to 50 meV left. The size correction (after Kumagai and Oba) uses a static permittivity of 8.7 to 9.8 by axis.", "Only the nearest neighbours are listed, so longer bonds may be left out.", "The remaining notes are on the crystal's structure and ground state.", "r²SCAN puts Cu's and Ag's filled d levels too high, so such a compound's gap is typically 0.6 to 1.1 eV too narrow, and can close."], "caution": "Some of these results are doubtful; see the notes after them.", "structure": {"cell": {"a": 5.416, "c": 10.739}, "sites": [["Cu", "4d", 0, 0.5, 0.25], ["In", "2a", 0, 0, 0], ["Al", "2b", 0, 0, 0.5], ["S", "8i", 0.2325, 0.2325, 0.3689]], "relaxed_in": "r²SCAN", "starting_structure": "a calculated one from the Alexandria database"}, "values": {"host_band_gap_eV": 1.76, "stable_charges": [0, -1], "transition_levels": [{"charges": "0/-1", "above_valence_band_eV": null, "below_conduction_band_eV": null}]}, "ground_state": {"method": "r²SCAN", "program": "our DFT code", "energy_above_hull_meV_per_atom": 4, "magnetic_order": "none"}, "notes_on_the_results": {"notes": ["VASP then ran HSE06 on two of the defect's structures and on the perfect cell, with the atoms held. Those are the states that were stable in r²SCAN or might become so, and the hybrid hasn't tested any other charge. The valence-band top is the perfect cell's highest level, moved by r²SCAN's step from its k-point to the true top, and the gap of 1.8 eV is HSE06's by our DFT code.", "A carrier is widely spread in the hybrid. In so small a cell its exchange with itself and the size correction then make its level too deep, so that isn't settled. In our tests such acceptors came out 0.15 to 0.35 eV deeper than measured.", "As the Fermi level rises through the gap, the defect's charge goes from 0 to −1. (0/−1) isn't settled, and came out 0.33 eV above the valence-band top and 1.43 eV below the conduction-band bottom. No positive state was found to be stable in the gap.", "Counting from the valence-band top, the study from r²SCAN's energies, in the same gap, has (0/−1) at 0.15 eV.", "At a charge of −1, it has 4 S at 2.40 Å, where Al had 4 S at 2.27 Å. At a charge of 0, with one unpaired electron, it has 4 S at 2.40 Å, where Al had 4 S at 2.27 Å.", "At a charge of 0 a carrier has a wide orbital, which in so small a cell gains up to 0.14 eV too much by exchange with itself, so it may be bound that much less."]}, "run_times": {"this_property": ["Our DFT code, r²SCAN single point (8 atoms, 75 k-points): 8 s on 4 vCPUs (AMD EPYC).", "Our DFT code, HSE06 single point with band energies (8 atoms, 5×5×5 k-mesh, bands at 1 k-point): 44 s on 16 vCPUs (AMD EPYC).", "Our DFT code, r²SCAN single point with band energies (8 atoms, 147 k-points, bands at 4 k-points): 9 s on 4 vCPUs (AMD EPYC).", "Our DFT code, r²SCAN DFPT Γ-point phonons, permittivity and Born charges with their ground state (8 atoms, 147 k-points, 9×9×9 k-mesh for the density and further k-points of its own for the field's response): 49 s on 16 vCPUs (AMD EPYC).", "pydefect, finite-size charge corrections, 6 runs: 2 to 3 s each on 4 vCPUs, summing to 13 s.", "Its runs, timed or not, include those on the perfect crystal, and the semilocal search for the defect's structures."]}}